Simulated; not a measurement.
{"formula": "K2Mo2O7", "space_group": "P-1", "property": "surface energy and band edges", "of": {"face": "(0 1 0)", "termination": "half a plane of O, with half a plane of O at 0.50 Å and K at 1.08 Å beneath it as cut"}, "method": {"name": "r²SCAN on a slab", "program": "dft"}, "notes": ["The cut isn't flat, but goes round some atoms.", "The cut breaks 16.3 K–O (2.73 to 3.10 Å) and 4.1 Mo–O (2.22 Å) bonds per nm², for the two new faces together.", "The slab is bare and stoichiometric. A learned potential (PET-OMat) chose its cut and starting positions, from which r²SCAN relaxed it, with its middle held.", "The remaining notes are on the crystal's structure and ground state.", "In a wide-gap oxide of Ti, V, Nb, Ta, Mo or W, the gap in r²SCAN is typically 0 to 15% below the measured edge of absorption, by our tests."], "caution": "Some of these results are doubtful; see the notes after them.", "structure": {"cell": {"a": 6.979, "b": 7.244, "c": 7.56, "alpha": 82.08, "beta": 68.34, "gamma": 85.66}, "sites": [["K", "2i", 0.1943, 0.3374, 0.3445], ["K", "2i", 0.2612, 0.8805, 0.0641], ["Mo", "2i", 0.2531, 0.4121, 0.8074], ["Mo", "2i", 0.3269, 0.8497, 0.5535], ["O", "2i", 0.0109, 0.5901, 0.1492], ["O", "2i", 0.1183, 0.9608, 0.7107], ["O", "2i", 0.2136, 0.708, 0.4531], ["O", "2i", 0.3232, 0.2703, 0.9814], ["O", "2i", 0.3511, 0.6494, 0.7665], ["O", "2i", 0.3789, 0.3142, 0.593], ["O", "2i", 0.4431, 0.0312, 0.3579]], "relaxed_in": "r²SCAN", "starting_structure": "a measured one from the Crystallography Open Database", "slab": {"atoms": 66, "thickness_A": 21.5, "surface_cell": {"a": 6.98, "b": 7.56, "gamma": 111.7}}}, "values": {"surface_energy_J_per_m2": null, "ionisation_energy_eV": null, "electron_affinity_eV": null}, "ground_state": {"method": "r²SCAN", "program": "dft", "energy_above_hull_meV_per_atom": 0, "magnetic_order": "none"}, "notes_on_the_results": {"notes": ["More than 3.5 Å below the face, neighbouring atoms move 0.5 Å against each other as the slab relaxes, so it may no longer be a piece of this crystal. So its figures are unreliable, and none is given as a value."], "on_the_method": {"known_error": "None applies, since it gives no value."}}, "run_times": {"this_property": ["The learned potential PET-OMat, first guess at the structure, which DFT may not use (22 atoms): 11 s on 4 vCPUs (Intel Xeon).", "The learned potential PET-OMat, screening and relaxations of candidate slabs, 3 runs (at most 128 atoms): from 2.3 min (1 face) to 11 min (15 faces) on 16 vCPUs (Intel Xeon), summing to 16 min.", "r²SCAN relaxation in a fixed cell, 10 runs (9 k-points, cell with vacuum): from 35 s (44 atoms, 9 steps) to 1.8 min (66 atoms, 12 steps) on 16 vCPUs (Intel Xeon), summing to 12 min.", "r²SCAN single point, 13 runs (cell with vacuum): from 13 s (44 atoms, 4 k-points) to 45 s (66 atoms, 9 k-points) on 16 vCPUs, summing to 5.5 min.", "r²SCAN single point, 4 runs: from 16 s (22 atoms, 36 k-points) to 35 s (44 atoms, 4 k-points, cell with vacuum) on 4 vCPUs (Intel Xeon), summing to 1.9 min.", "r²SCAN single point with band energies, 5 runs (66 atoms, 9 k-points, bands at 20 k-points, cell with vacuum): 59 s to 2.1 min each on 16 vCPUs (Intel Xeon), summing to 7.9 min.", "r²SCAN single point with band energies, 2 runs (22 atoms, bands at 1 k-point): 15 s (18 k-points) and 18 s (3×3×3 k-mesh) on 4 vCPUs (Intel Xeon).", "HSE06 single point with band energies (22 atoms, 18 k-points, bands at 3 k-points): 49 s on 16 vCPUs (Intel Xeon).", "HSE06 single point, 4 runs (44 atoms, 4 k-points, cell with vacuum): 63 to 94 s each on 16 vCPUs (Intel Xeon), summing to 5.3 min.", "Together these used 13 vCPU-hours.", "These runs were for 5 cuts of its faces together."]}}